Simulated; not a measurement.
{"formula": "Cs2MnSe2", "space_group": "Ibam", "property": "electronic permittivity and Born charges", "method": {"name": "HSE06 perturbation theory, with the ions held, on the structure from r²SCAN+rVV10, in its magnetic order", "program": "dft", "known_error": "In our tests of HSE06 on 15 magnetic insulators, beside four in which it gave no value or didn't finish, the electronic permittivity was typically 6% from the measured one, and no crystal's mean error was much over 10%, except in two compounds of Eu, whose values were 20 and 51% too high."}, "notes": ["The indices and the reflectance, at normal incidence, hold well below the gap and above the vibrations, and the polarisability is by Clausius and Mossotti's relation. A single permittivity is a mean over directions, and the single index and the reflectance follow from the mean electronic permittivity. The principal indices are listed lowest first, and the birefringence is their spread.", "Tensors have x along a and y in the plane of a and b, and a Born tensor is that of the atom at its site's listed position, with a row for each direction of the field.", "The structure's stability wasn't tested in HSE06.", "The remaining notes are on the crystal's structure and ground state.", "Without a U, the gap in r²SCAN+rVV10 of a compound with moments on an open d shell can be several times too narrow.", "r²SCAN+rVV10 can choose the wrong magnetic order, or give one to a crystal that really has none."], "structure": {"cell": {"a": 7.535, "b": 14.323, "c": 6.596}, "sites": [["Cs", "8j", 0.1612, 0.3512, 0], ["Mn", "4a", 0, 0, 0.25], ["Se", "8j", 0.1796, 0.0972, 0]], "relaxed_in": "r²SCAN+rVV10", "starting_structure": "a measured one from the Crystallography Open Database"}, "values": {"electronic_permittivity": 3.95, "refractive_index": 1.99, "principal_refractive_indices": [1.928, 1.943, 2.088], "birefringence": 0.16, "reflectance_below_the_gap": 0.109, "electronic_polarisability_Å3_per_formula_unit": 21.1, "electronic_permittivity_tensor": [[3.78, 0, 0], [0, 3.72, 0], [0, 0, 4.36]], "born_charges_e": [{"site": "Cs", "mean": 1.27, "tensor": [[1.29, 0.22, 0], [0.11, 1.3, 0], [0, 0, 1.21]]}, {"site": "Mn", "mean": 1.55, "tensor": [[1.18, 0, 0], [0, 1.12, 0], [0, 0, 2.35]]}, {"site": "Se", "mean": -2.04, "tensor": [[-1.88, -0.53, 0], [-0.48, -1.85, 0], [0, 0, -2.39]]}]}, "ground_state": {"method": "r²SCAN+rVV10", "program": "dft", "energy_above_hull_meV_per_atom": 0, "magnetic_order": "antiferromagnetic"}, "run_times": {"this_property": ["HSE06 single point (10 atoms, 16 k-points, spin-polarised): 38 s on 16 vCPUs (AMD EPYC).", "HSE06 DFPT permittivity and Born charges with their ground state (10 atoms, 16 k-points, further k-points of its own for the field's response, spin-polarised): 4.6 min on 32 vCPUs (AMD EPYC).", "Together these used 2.6 vCPU-hours."]}}